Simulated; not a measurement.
{"film": "amorphous In–Ga oxide (In:Ga = 3:1)", "defect": "one Cl in place of an O", "series": "Cl atoms in place of O in amorphous In–Ga oxide (In:Ga = 3:1), from site to site", "method": "Plane-wave PAW DFT in our DFT code, at the one k-point (¼, ¼, ¼) and at the film's own fixed lattice. r²SCAN found the structures, with the middle of a smooth cutoff at 330 eV in the searches and then at 540 eV. HSE06, DD-PBE0 and HISS are single points at those structures, at 510 eV. DD-PBE0 has 1/ε∞ = 0.255 of exact exchange, by the film's calculated ε∞, and HISS is a double range-separated hybrid. An even number of electrons was relaxed without spin, and then tested for a lower magnetic state in r²SCAN, but not in the hybrids. \"HSE06, relaxed\" is no single point, but has each structure converged again in HSE06. At each charge DFT relaxed starting structures about the site. Where a first round of those gave a form of the wanted sort, with an even number of electrons, a learned potential proposed more. The lowest form of that sort was taken, which needn't be the lowest in the cell. Where hops were searched, it then settled, step by step, into any lower minimum that it reaches with its charge kept, either over less than 0.2 eV or, if that minimum is no hop away, by a way no higher than its lowest hop. The film wasn't annealed about it. At +1 it's the ion Cl⁻ at the chosen O's site, or within 2.5 Å of it. At −1, r²SCAN searched for a form that traps two further electrons on metals, of which one lies within 4.2 Å of that site or of the ion. Where there is none, or the level (+1/−1) lies over the conduction edge, it's a shallow donor as far as this search shows, and any such trap is at most metastable. Its starts had the ion at or beside its site, so that form and level are for an ion that has had no time to diffuse away. Parting into a neutral vacancy and a distant ion is often lower, and is estimated apart, where both were calculated. That adds the vacancy's formation energy to that of the added ion that is its cell's lowest in r²SCAN, with no interaction or barrier. Charge 0 wasn't searched, since all three traps of one electron that we tested gave it to the band in a larger cell. A formation energy has the Fermi level at the same method's conduction edge, counts Cl from ½Cl₂ and O from ½O₂ at rest, and has Kumagai and Oba's correction for a charge's images. A level (q/q′) is the Fermi level at which those charges' lowest forms tie. Unless they say otherwise, levels are counted from the same method's conduction edge in the perfect cell, with its atoms at rest, so a positive one is in the band. The valence edge is that cell's highest filled level, and a level under it means that the holes would rather be in the band. Two charges' forms may lie at different places, and what is calculated from both then includes the energy of that move. The edges are from a 2×2×2 mesh through Γ. Electrons that spread over more than a quarter of the atoms are the band's, and give no value. Atoms' charges and spins, lengths and harmonic wavenumbers are r²SCAN's, the last with all but the defect's own atoms held. A free energy adds the ideal gases, those atoms' modes and an O₂'s spin states, less the chosen O's three modes for each O of the film that those atoms include or replace, and no other change in the film's vibrations or edges. To see whether the glass itself had relaxed, each of r²SCAN's forms was undone and relaxed, which can miss a gain. A form one hop away wasn't, and may include one. It's the end of a hop that was recorded, and others may end lower. In, Ga and Zn count as bonded to O, F or N within 2.65, 2.35 and 2.5 Å, and to Cl within 0.35 more. Two anions are bonded within 2.1 Å, or 2.3 with Cl. A metal's count of O leaves out an added O₂. Its bond to O is broken or made if it passes that length by 0.15 Å on both sides. Coordinates are in Å from the middle of the defect's anions, or from the O that has most of a lone hole, as are a form's distances to the chosen site and to other forms. The film's change leaves out any atom that is added or taken out, with its bonds.", "film's_making": "The film is modelled by 8 cubic, periodic and stoichiometric cells of 180 atoms, with no surface and no hydrogen of their own. A learned potential cooled each from a melt, at 10 K/ps from 1,900 to 700 K, at no pressure. r²SCAN relaxed the cells to zero pressure, though a cube keeps a shear stress of about 1 GPa, and aged them: it put a vacancy (neutral, and +2) or a proton at each O, or a hydride beside each metal atom, relaxed, undid that and relaxed again, and kept any form that was over 0.04 eV lower with no O–O or metal–metal bond. A wider search can still find lower ones. A sputtered or ALD film isn't made so, and its structure may differ.", "known_errors": "At 30 sites of ten such defects in three compositions, r²SCAN's search was repeated with up to twice the starts and other random shakes. Of their 55 forms, 51 kept their energy within 0.05 eV. The other four differed by 0.3 to 0.5 eV (20 to 35% of r²SCAN's mean gap), two each way, so a search can miss a lower form. The two that fell were among the five traps beside F or Cl, so the level (+1/−1) may well be too high, there by 0.15 eV. In cells four times as large, relaxed again in r²SCAN at the lower cutoff and with no new search, 55 formation energies moved by 0.13 eV, and 39 levels by 0.12 (root mean squares; both about 9% of that gap). Those of charged added O, of two holes and of two trapped electrons moved by up to 0.5. At the same structures, 16 r²SCAN levels differed in VASP by 0.04 eV, and 47 formation energies by 0.08 (root mean squares; 3 and 6% of that gap). At 15 sites this defect's formation energy at +1 was higher there, by 0.13 eV (9%) on average, for a reason that we haven't traced. From each method's conduction edge, 27 two-electron levels of added O, and of N, F or Cl in an O's place, lay on average 0.60 eV higher in r²SCAN than in the RPA with G₀W₀'s edge, and 0.42 higher in HSE06 (20 and 14% of G₀W₀'s gap). DD-PBE0's and HISS's differed from the RPA's by 2 and 4% of it (root mean squares).", "lab_check": "No energy or level of this defect in an amorphous film was compared with a measurement, so those and their trends with composition are unchecked. In crystals, the enthalpies of making ZnCl₂, GaCl₃ and InCl₃ from their metals' oxides and Cl₂, with O₂ given off, were compared with measured ones, at 298 K and with r²SCAN's harmonic modes. HSE06's were 0.06 eV off for each Cl (a root mean square; 25% of these small enthalpies), within our bar of 0.2 eV, r²SCAN's 28%, DD-PBE0's 24% and HISS's 9%. HSE06's changes between metals were off by 12% of the measured changes, within our bar of 50%. None has dispersion, which would lower these open crystals, so errors may cancel there. HSE06's gap of amorphous InGaZnO₄ is 21% under measured ones, and DD-PBE0's and HISS's are 8 to 9% over.", "cell": {"atoms": "In54 Ga18 O108", "side_Å": 13.28, "film's_density_g/cm³": 6.51}, "site": "cell 6, site 172 (In3Ga), an O that was chosen at random, apart from its cell's others", "that_O_in_the_perfect_film": {"its_metals_(and_how_many_O_each_has)": "Ga at 1.97 Å (6 O), In at 2.12 Å (6 O), In at 2.19 Å (6 O), In at 2.32 Å (6 O)", "Bader_charge_e": -1.3, "electron's_potential_energy_over_the_mean_at_O_eV": 0.42, "atoms_within_3.5_Å_of_it_xyz": "O 0.00 0.00 0.00; Ga -0.84 1.45 -1.03; In 0.01 -1.48 -1.52; In -1.55 -0.85 1.29; In 0.90 1.29 1.70; O -2.48 0.94 0.06; O -0.95 0.23 -2.51; O 1.73 -0.60 2.04; O -0.47 2.74 0.42; O -0.96 0.87 2.54; O -0.94 -2.73 0.08; O 2.26 2.19 0.54; O 0.68 2.36 -2.05; O 1.70 -0.85 -2.60; In 3.19 -0.98 0.69"}, "cell's_gap_eV": {"r²SCAN": 1.39, "HSE06": 2.37, "DD-PBE0": 3.1, "HISS": 3.29, "HSE06, relaxed": 2.41}, "calculated_static_permittivity_in_the_correction": 15.0, "charges": [{"charge": "+1", "starting_structures": "26", "it_is": "a chloride ion", "its_anions": [{"atom": "Cl", "its_metals_(and_how_many_O_each_has)": "In at 2.44 Å (5 O), Ga at 2.55 Å (5 O), In at 2.60 Å (5 O), In at 2.81 Å (5 O), In at 2.86 Å (6 O)", "Bader_charge_e": -0.67}], "from_the_chosen_site_Å": 0.73, "film's_change": {"furthest_move": "In by 0.38 Å"}, "atoms_within_3.5_Å_xyz": "Cl 0.00 0.00 0.00; In -0.82 -1.56 -1.70; Ga -1.63 1.65 -1.06; In 0.36 1.48 2.10; O 1.24 -0.42 2.40; In 2.48 -0.98 0.86; In -2.33 -0.85 1.43; O 0.89 -0.85 -2.67; O -1.70 0.29 -2.39; O 1.56 2.43 0.81; O -1.21 2.78 0.46; O -1.70 -2.57 0.08; O -3.01 0.83 0.14; O -0.08 2.46 -1.98; O -1.57 0.90 2.61; O 1.75 -2.85 0.34; O 3.33 0.13 -0.75", "its_own_atoms'_wavenumbers_cm⁻¹": [350, 212, 145], "formation_energy_eV": {"r²SCAN": 1.62, "HSE06": 1.83, "DD-PBE0": 2.14, "HISS": 2.26, "HSE06, relaxed": 1.84}, "of_which_the_images'_correction_in_r²SCAN_eV": 0.09, "to_add_for_a_free_energy_eV": {"against": "1 bar of Cl₂ and 0.2 bar of O₂"}}, {"charge": "−1", "starting_structures": "55, of which 36 shared their charge with a band, or had no bond to hold it", "it_is": "a chloride ion, with two electrons trapped near it", "its_anions": [{"atom": "Cl", "its_metals_(and_how_many_O_each_has)": "In at 2.61 Å (5 O), In at 2.77 Å (5 O), In at 2.80 Å (4 O)", "Bader_charge_e": -0.71}], "trapped_electrons": {"of_the_highest_filled_level": "In with 4 O has 22% (and gains 0.67 e), In with 5 O has 16% (and gains 0.49 e)", "closest_of_those_metals": "In–In at 3.00 Å, against 3.28 in the perfect film"}, "from_the_chosen_site_Å": 1.76, "film's_change": {"furthest_move": "O by 2.27 Å", "move_over_0.5_Å": "11 O and 4 In", "bonds_broken": "9 In–O", "bonds_made": "10 In–O"}, "atoms_within_3.5_Å_xyz": "Cl 0.00 0.00 0.00; In -0.38 0.91 2.41; O -0.08 -1.66 -2.18; In 1.64 -1.83 1.30; In -1.59 -2.19 -0.72; Ga -2.54 1.14 -0.54; O 0.24 -1.13 2.63; O 0.81 2.33 1.54; O -1.08 2.36 -1.40; O 2.74 -1.06 -0.27; In 2.02 -0.69 -2.14; O -2.46 -0.31 -1.73; O -1.96 2.08 1.03; O 2.48 1.43 -1.45; In -1.11 -0.07 -3.30; In 2.52 2.37 0.44", "its_own_atoms'_wavenumbers_cm⁻¹": [274, 208, 170], "trapped_electrons'_Kohn–Sham_level_from_the_conduction_edge_eV": {"r²SCAN": -0.26, "HSE06": -0.79, "DD-PBE0": -1.47, "HISS": -1.31, "HSE06, relaxed": -0.84}, "formation_energy_eV": {"r²SCAN": 3.49, "HSE06": 3.47, "DD-PBE0": 3.14, "HISS": 3.32, "HSE06, relaxed": 3.39}, "of_which_the_images'_correction_in_r²SCAN_eV": 0.09, "to_add_for_a_free_energy_eV": {"against": "1 bar of Cl₂ and 0.2 bar of O₂"}}], "between_the_charges'_forms_in_r²SCAN_Å": {"+1 and −1": 1.2}, "levels_from_the_conduction_edge_eV": {"(+1/−1)": {"r²SCAN": 0.94, "HSE06": 0.82, "DD-PBE0": 0.5, "HISS": 0.53, "HSE06, relaxed": 0.78}}, "stablest_of_these_charges_at_the_conduction_edge,_before_any_hop": {"r²SCAN": "+1", "HSE06": "+1", "DD-PBE0": "+1", "HISS": "+1", "HSE06, relaxed": "+1"}, "those_methods_agree_on_it": true, "formation_energy_of_this_site's_bare_vacancy,_before_any_settling_elsewhere,_by_charge_eV": {"+2": {"r²SCAN": 1.9, "HSE06": 1.75, "DD-PBE0": 2.39, "HISS": 2.45, "HSE06, relaxed": 1.79}}, "energy_of_filling_it_from_½Cl₂,_with_electrons_at_the_conduction_edge_eV": {"from charge +2 to +1": {"r²SCAN": -0.27, "HSE06": 0.08, "DD-PBE0": -0.25, "HISS": -0.19, "HSE06, relaxed": 0.05}}, "notes": ["At charge −1, in r²SCAN, the highest filled level lies over the conduction edge or within 0.3 eV of it, so in a larger cell the band may take its electrons.", "At charge −1, the film doesn't go back once the defect is undone, but in r²SCAN stays 0.44 eV over where it began.", "In r²SCAN, HSE06, DD-PBE0, HISS and relaxed HSE06 it's a shallow donor here, unless the ion can leave its site behind, and this form at −1 is at most metastable."], "note_on_the_runs": "A run of rough relaxations has up to four, with the time of all and the steps of the longest.", "run_times": ["rough r²SCAN relaxations of a search, in our DFT code, 33 runs (180 atoms): 139 to 4,519 s each on 4 vCPUs (AMD EPYC, Intel Xeon).", "relaxations with a learned potential, and not DFT (180 atoms): 6 s on one shared H100.", "r²SCAN relaxation and single point, in our DFT code, 4 runs (180 atoms): 266 to 644 s each on 8 vCPUs (AMD EPYC, Intel Xeon).", "single points in HSE06, DD-PBE0, HISS, with the search for lower states, in our DFT code, 2 runs (180 atoms): 42 to 53 s each on one H100.", "HSE06 relaxation and single point, in our DFT code, 2 runs (180 atoms): 28 to 32 s each on one H100.", "r²SCAN force constants by finite differences, in our DFT code, 3 runs (180 atoms): 253 to 361 s each on 8 vCPUs (AMD EPYC).", "the molecule Cl₂ in each method, with its modes, in our DFT code (2 atoms): 215 s on 8 vCPUs (AMD EPYC 9755).", "the molecule O₂ in each method, in our DFT code (2 atoms): 43 s on one H200.", "rough r²SCAN relaxations of a search, in our DFT code (180 atoms): 71 s on 8 vCPUs (AMD EPYC).", "single points in HSE06, DD-PBE0, HISS, with the search for lower states, in our DFT code (180 atoms): 37 s on one H200.", "HSE06 relaxation and single point, in our DFT code (180 atoms): 20 s on one H200.", "single points in r²SCAN, HSE06, DD-PBE0, HISS, with the search for lower states, in our DFT code (180 atoms): 144 s on one H200.", "single points in HSE06, with the search for lower states, in our DFT code (180 atoms): 40 s on one H200."]}